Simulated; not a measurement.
{"formula": "Cs2Hg3S4", "space_group": "Ibam", "property": "orbital make-up of the electronic states", "method": {"name": "r²SCAN+rVV10, with Löwdin's projections of the states", "program": "our DFT code", "known_error": "In our tests on 61 crystals, our DFT code and VASP agreed within 0.05 eV on a centre and 1 point on a share nine times in ten, but another choice of orbitals often changes a share by 10 to 60% of itself, and typically moves a centre by 0.1 eV, or by 0.3 for an early metal's d and 0.7 for a metal's p."}, "notes": ["Our DFT code projects the states on free atoms' orbitals, made orthogonal by Löwdin's method, and our own script averages over energy, so counts and shares are approximate.", "A shell's centre is the mean energy of the middle 80% of its filled states, over all its element's atoms, and its marks are the means around their 10% and 90% points. Its count includes its share of the bonds, so a formally empty shell has one too.", "Energies are from the valence-band top, and states are counted down to −17 eV. A shell may have gaps between its marks, so its centre is a mean and needn't be a level. Weight in a distant band can pull a mark far out, and the centre too.", "The shares of the highest filled and the lowest empty state are means over any states that are degenerate with them. Those within 0.3 eV can differ, since a flatter band nearby can outweigh that state.", "The empty d shell of Cs isn't projected on, so the other atoms' shares take in part of that weight.", "These states are calculated without spin–orbit coupling, which would split Cs 5p and Hg 5d.", "The remaining notes are on the crystal's structure and ground state.", "The gap in r²SCAN+rVV10 is typically 20 to 30% too narrow, by our tests."], "caution": "Some of these results are doubtful; see the notes after them.", "values": {"filled_shells": {"Cs 5p": {"electrons_per_atom": 6.0, "centre_eV": -7.83, "lower_mark_eV": -8.1, "upper_mark_eV": -7.2}, "Hg 5d": {"electrons_per_atom": 9.9, "centre_eV": -6.12, "lower_mark_eV": -6.8, "upper_mark_eV": -5.1}, "S 3p": {"electrons_per_atom": 5.1, "centre_eV": -1.57, "lower_mark_eV": -5.0, "upper_mark_eV": -0.2}}, "shares_within_0.3_eV_of_the_valence_band_top_percent": {"S 3p": 89, "Hg 5d": 7, "the rest": 4}, "shares_within_0.3_eV_of_the_conduction_band_bottom_percent": {"S 3p": 27, "Hg 5d": 4, "the rest": 69}, "shares_of_the_highest_filled_state_percent": {"S 3p": 90, "Hg 5d": 7, "the rest": 4}, "shares_of_the_lowest_empty_state_percent": {"S 3p": 23, "Hg 5d": 4, "the rest": 73}}, "structure": {"cell": {"a": 6.252, "b": 11.627, "c": 14.379}, "sites": [["Cs", "8j", 0.2407, 0.3799, 0], ["Hg", "4a", 0, 0, 0.25], ["Hg", "8g", 0, 0.3431, 0.25], ["S", "16k", 0.2215, 0.1326, 0.1414]], "relaxed_in": "r²SCAN+rVV10", "starting_structure": "a measured one from the Crystallography Open Database"}, "ground_state": {"method": "r²SCAN+rVV10", "program": "our DFT code", "energy_above_hull_meV_per_atom": 0, "magnetic_order": "none"}, "notes_on_the_results": {"notes": ["The highest energy at which Cs 5p holds most of the states is −7.44 eV, and the next band begins 0.50 eV above that.", "The rest of the states lies in shells that aren't named, such as most elements' outer s, or in no orbital, as between the atoms. At the conduction-band bottom it is so large that the named shells are a poor description. Most metals' empty p shells aren't projected on, so their neighbours' counts and shares take in part of that weight."]}, "run_times": {"this_property": ["Our DFT code, r²SCAN+rVV10 single point with density of states (18 atoms, 5×5×5 k-mesh, 10×10×10 k-mesh for the density of states): 82 s on 16 vCPUs (AMD EPYC)."]}}